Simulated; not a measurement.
{"formula": "NaSbO2", "space_group": "C2/c", "property": "effective masses", "method": {"name": "r²SCAN without spin–orbit coupling or phonons, as the bare bands' conductivity masses, averaged over each edge's carriers at 300 K", "program": "The DFT code and BoltzTraP2 26.3.1", "known_error": "In our tests against HSE06 with spin–orbit coupling, r²SCAN's mean masses were 8% off for the electrons of 12 semiconductors and 13% off for the holes of nine, which were mostly too light."}, "notes": ["A carrier's mass is the harmonic mean over directions.", "The distance to the next band is the least at one k-point, among the states within 0.1 eV of the edge.", "Coordinates of k are in the reciprocal axes of the conventional cell.", "The remaining notes are on the crystal's structure and ground state.", "The gap in r²SCAN is typically 20 to 30% too narrow, by our tests."], "caution": "The crystal's structure or ground state is in some doubt; see the notes after the results.", "values": {"electron_mass_mₑ": 0.42, "electron_masses_by_direction_mₑ": {"at 4° from the normal to the bc plane": 0.28, "along b": 0.48, "at 4° from c": 0.71}, "electron_density_of_states_mass_mₑ": 0.45, "effective_density_of_conduction_states_at_300_K_per_cm3": 7.6e+18, "conduction_bottom_at": "zone-boundary point k = (0, 1, 0)", "distance_to_the_next_conduction_band_eV": 1.59, "hole_mass_mₑ": 1.3, "hole_masses_by_direction_mₑ": {"at 4° from c": 0.62, "along b": 2.6, "at 4° from the normal to the bc plane": 3.1}, "hole_density_of_states_mass_mₑ": 2.3, "effective_density_of_valence_states_at_300_K_per_cm3": 8.5e+19, "valence_top_at": "near k = (0, 0.8, 0)", "distance_to_the_next_valence_band_eV": 0.71}, "structure": {"cell": {"a": 7.509, "b": 7.605, "c": 5.545, "beta": 128.62}, "sites": [["Na", "4e", 0, 0.1189, 0.25], ["Sb", "4e", 0, 0.6105, 0.25], ["O", "8f", 0.2003, 0.4445, 0.2457]], "relaxed_in": "r²SCAN", "starting_structure": "a calculated one from the Open Quantum Materials Database"}, "ground_state": {"method": "r²SCAN", "program": "dft", "energy_above_hull_meV_per_atom": 13, "magnetic_order": "none"}, "notes_on_the_results": {"notes": ["The remaining notes are on the crystal's structure and ground state.", "Learned potentials relaxed some other structures of this formula and put them higher, and DFT didn't calculate them, so one may still be lower."]}, "run_times": {"this_property": ["r²SCAN single point with band energies, 2 runs (8 atoms, 75 k-points): 6 s (bands at 1 k-point) and 10 s (bands at 116 k-points) on 4 vCPUs (Intel Xeon).", "r²SCAN single point with band energies, 4 runs (8 atoms, 75 k-points): from 4 s (bands at 276 k-points) to 5 s (bands at 320 k-points) on 16 vCPUs (Intel Xeon), summing to 18 s.", "BoltzTraP2, band interpolation and Boltzmann transport (8 atoms, 2 bands, 616 irreducible k-points): 6 s on 4 vCPUs (AMD EPYC).", "Together these used 6.3 vCPU-minutes."]}}